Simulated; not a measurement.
{"formula": "Rb2LaPmSe4", "space_group": "P2/m", "property": "band gap", "method": {"name": "HSE06, without phonons or spin–orbit coupling", "program": "our DFT code", "known_error": "In our tests on six semiconductors with 4f electrons in the core, HSE06's gap was narrower than the measured one, mostly an edge of absorption, by 0.35 eV on average and by up to 0.6."}, "notes": ["Real 4f levels can lie within the gap, and absorb light below it.", "Coordinates of k are in the reciprocal axes of the conventional cell.", "The remaining notes are on the crystal's structure and ground state.", "Pm is calculated as trivalent, with its 4f electrons held in the core, so their moment and levels are left out. Its PAW file is pslibrary's, regenerated with an added f projector that was set by agreement with VASP."], "values": {"band_gap_eV": 2.8, "gap_type": "indirect, but nearly direct", "valence_top_at": "Γ", "conduction_bottom_at": "zone-boundary point k = (0.5, 0.5, −0.5)", "least_direct_gap_eV": 2.82, "least_direct_gap_at": "Γ"}, "structure": {"cell": {"a": 7.574, "b": 4.372, "c": 8.291, "beta": 107.71}, "sites": [["Rb", "1a", 0, 0, 0], ["Rb", "1e", 0.5, 0.5, 0], ["La", "1f", 0, 0.5, 0.5], ["Pm", "1g", 0.5, 0, 0.5], ["Se", "2m", 0.2403, 0, 0.7045], ["Se", "2n", 0.2709, 0.5, 0.2973]], "relaxed_in": "r²SCAN+rVV10", "starting_structure": "a calculated one from the Alexandria database"}, "ground_state": {"method": "r²SCAN+rVV10", "program": "our DFT code", "energy_above_hull_meV_per_atom": 2, "band_gap_eV": 2.35, "magnetic_order_without_4f_moments": "none"}, "run_times": {"this_property": ["Our DFT code, HSE06 single point with band energies (8 atoms, 48 k-points, bands at 5 k-points): 1.9 min on 16 vCPUs (Intel Xeon)."]}}